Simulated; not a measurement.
{"material": "Hf0.5Zr0.5O2 with Ge on 25% of the cation sites, stress-free", "wanted": "its permittivity, stiffness and piezoelectric constants", "series": ["Hf0.5Zr0.5O2 with n Ge on cation sites, in a cell of 32 formula units, stress-free: the number n changes", "Hf0.5Zr0.5O2 with 8 X on cation sites, in a cell of 32 formula units, stress-free: the element X changes", "Fluorite oxides with 8 Ge on cation sites, in a cell of 32 formula units, stress-free: the host changes"], "method": "Plane-wave PAW DFT in our DFT code, at 0 K, in a neutral periodic cell of 32 formula units, Hf12Zr12Ge8O64, with a smooth cutoff centred at 570 eV (510 in HSE06). Structures were searched with the learned potential PET-MAD, and relaxed on the forces of r²SCAN+rVV10. The cations are in one fixed quasi-random arrangement. The search for the tetragonal phase leans against forms in which Hf and Zr lose their eighth bond, so such a form can lie lower. The cell's edges are relaxed and its angles held, but for the monoclinic one. Values in r²SCAN, PBEsol, LDA and HSE06 are each relaxed again in that functional, on its own lattice. Gaps are between the last filled and the first empty level on four k-points that include Γ, after a search for lower electronic states. Optical permittivities and Born charges are by perturbation theory, on k-points that our DFT code refines. The ions' harmonic response, the stiffness and the Berry phases are by finite differences on the k-point (¼, ¼, ¼), and in HSE06 on those four points.", "definitions": "Permittivities are relative and at fixed strain, stiffnesses are at fixed field, and piezoelectric constants are the proper ones. All are those of one domain, with no part from moving walls, hopping defects or a change of phase. Axes 1, 2 and 3 are x, y and z, which lie along or near each cell's a, b and c. In the polar phase a is the long axis, and c points along the polarisation as counted from the fluorite structure. The tetragonal phase has a cell like the fluorite's, and its fourfold axis is that of its largest shift, which is usually a. d33f is along c, with the plane across it clamped. A mean is a third of the trace. The effective polar frequency is that at which one vibration with all the Born charges' strength would give the ions' part of the permittivity. The shifts are means along axis 3, for a field or a strain along it, and linearity is tested only there. Coordinations are Hoppe's effective ones.", "known_errors": ["Mean errors of r²SCAN+rVV10 against measurements at room temperature, with marks that were set beforehand: monoclinic and polar fluorites' static permittivity, 17% on 4 values (mark 25%); bulk yttria-stabilised zirconia's static permittivity, 21% on 4 values (mark 20%) and 44% on 1 change with doping, which misses; doped tetragonal and cubic films' static permittivity, 41% on 6 values (mark 25%), which misses; yttria-stabilised zirconia's optical permittivity, 9% on 1 value (mark 10%).", "For HfO2 and its alloys alone, the sizes were off by these amounts: static permittivity −31 to +145% (8 values).", "For ZrO2 and its alloys alone, the sizes were off by these amounts: static permittivity −11 to +27% (6 values); optical permittivity +9% (1 value).", "Laboratories differ by up to about half on these permittivities. Stiffnesses, piezoelectric constants, strained films and uncompensated vacancies weren't checked against measurements.", "Against denser k-meshes, in one or two doped cells, the semilocal permittivities, stiffnesses and e33 moved by 0.2% at most, and the shears' e by under 2%, but the one k-point splits tetragonal HfO2's two equal principal values by up to 6%.", "In 16 polar cells VASP, along our DFT code's patterns of shifts, differed on average by 2.9% in the ions' part of ε33, 3.7% in e33 and 0.6% in C33.", "In 3 doped hafnias, the standard deviation between two or three quasi-random arrangements was 0 to 2% in the monoclinic phase's mean static permittivity, 1 to 5% in the polar one's, 18 to 39% in the tetragonal one's and 7 to 43% in e33.", "In 5 doped zirconias, the standard deviation between two or three quasi-random arrangements was 0 to 1% in the monoclinic phase's mean static permittivity, 1 to 10% in the polar one's, 2 to 7% in the tetragonal one's and 3 to 32% in e33."], "doubts": ["Some of these results are doubtful; see the notes after them."], "phases": {"polar orthorhombic (Pca2₁)": {"not_found": "It relaxed to a structure nearer to the tetragonal phase. It ended 0.37 Å rms from the pure tetragonal phase, with 3 atoms over 0.7 Å from its sites, and 32% of the way to the Pbcn phase."}, "tetragonal (P4₂/nmc)": {"mean_static_permittivity": {"r²SCAN+rVV10": 27.1, "r²SCAN": 26.6, "PBEsol": 30.8, "LDA": 30.7, "HSE06": 26.0}, "static_permittivity's_principal_values": {"r²SCAN+rVV10": [17.0, 28.7, 35.7], "r²SCAN": [16.9, 28.8, 34.1], "PBEsol": [18.6, 32.1, 41.9], "LDA": [18.0, 32.3, 41.7], "HSE06": [16.8, 28.0, 33.2]}, "mean_optical_permittivity": {"r²SCAN+rVV10": 4.7, "r²SCAN": 4.67, "PBEsol": 5.14, "LDA": 5.16, "HSE06": 4.37}, "gap_eV": {"r²SCAN+rVV10": 4.18, "r²SCAN": 4.18, "PBEsol": 3.52, "LDA": 3.63, "HSE06": 5.43}, "lattice_constants_A": {"r²SCAN+rVV10": [5.275, 4.96, 5.013], "r²SCAN": [5.303, 4.971, 5.026], "PBEsol": [5.264, 4.963, 5.013], "LDA": [5.189, 4.929, 4.973], "HSE06": [5.303, 4.961, 5.019]}, "share_of_Hf_and_Zr_with_eight_bonds_of_those_that_vacancies_allow": {"r²SCAN+rVV10": 0.38, "r²SCAN": 0.33, "PBEsol": 0.33, "LDA": 0.5, "HSE06": 0.29}, "no_value": {"r²SCAN+rVV10": "It's unstable against some strain, so nothing that rests on its stiffness is given."}, "what_explains_them_in_r²SCAN+rVV10": {"volume_per_cation_site_A3": 32.79, "density_g_per_cm3": 7.661, "by_element": {"Ge": {"coordination": 4.7, "bond_A": 1.851, "bader_charge_e": 2.52, "mean_born_charge_e": 4.17, "shift_against_O_pm_per_MV_per_cm": 0.73}, "Hf": {"coordination": 6.1, "bond_A": 2.104, "bader_charge_e": 2.73, "mean_born_charge_e": 5.17, "shift_against_O_pm_per_MV_per_cm": 1.31}, "Zr": {"coordination": 6.2, "bond_A": 2.124, "bader_charge_e": 2.69, "mean_born_charge_e": 5.3, "shift_against_O_pm_per_MV_per_cm": 1.71}, "O": {"coordination": 2.6, "bond_A": 2.016, "bader_charge_e": -1.33, "mean_born_charge_e": -2.49}}, "largest_shear_stress_that_the_held_shape_leaves_GPa": 1.6, "anions'_mean_tetragonal_shift_along_a_b_c_A": [0.41, 0.04, 0.04], "effective_polar_frequency_per_cm": 268, "ions'_part_of_the_permittivity_33": {"linear": 30.8, "between fields of ±1 MV/cm": 31.3}}}, "monoclinic (P2₁/c)": {"mean_static_permittivity": {"r²SCAN+rVV10": 21.4, "r²SCAN": 21.0, "PBEsol": 21.5, "LDA": 20.2, "HSE06": 20.1}, "static_permittivity's_principal_values": {"r²SCAN+rVV10": [15.8, 21.5, 26.8], "r²SCAN": [15.9, 21.0, 26.2], "PBEsol": [16.6, 20.8, 27.0], "LDA": [15.9, 19.7, 25.1], "HSE06": [15.6, 19.9, 24.8]}, "mean_optical_permittivity": {"r²SCAN+rVV10": 4.63, "r²SCAN": 4.6, "PBEsol": 5.06, "LDA": 5.05, "HSE06": 4.31}, "Hill_bulk_and_shear_moduli_GPa": {"r²SCAN+rVV10": [182, 68]}, "gap_eV": {"r²SCAN+rVV10": 3.9, "r²SCAN": 3.89, "PBEsol": 3.16, "LDA": 3.26, "HSE06": 5.08}, "lattice_constants_A": {"r²SCAN+rVV10": [5.362, 5.017, 4.998], "r²SCAN": [5.384, 5.031, 5.016], "PBEsol": [5.348, 5.024, 5.016], "LDA": [5.291, 4.984, 4.978], "HSE06": [5.377, 5.029, 5.016]}, "what_explains_them_in_r²SCAN+rVV10": {"angles_deg": [90.0, 90.0, 96.5], "volume_per_cation_site_A3": 33.4, "density_g_per_cm3": 7.522, "by_element": {"Ge": {"coordination": 5.4, "bond_A": 1.899, "bader_charge_e": 2.53, "mean_born_charge_e": 4.36, "shift_against_O_pm_per_MV_per_cm": 0.67}, "Hf": {"coordination": 6.1, "bond_A": 2.096, "bader_charge_e": 2.72, "mean_born_charge_e": 5.11, "shift_against_O_pm_per_MV_per_cm": 0.68}, "Zr": {"coordination": 6.0, "bond_A": 2.105, "bader_charge_e": 2.69, "mean_born_charge_e": 5.26, "shift_against_O_pm_per_MV_per_cm": 0.84}, "O": {"coordination": 2.8, "bond_A": 2.034, "bader_charge_e": -1.33, "mean_born_charge_e": -2.49}}, "largest_shear_stress_that_the_held_shape_leaves_GPa": 1.4, "effective_polar_frequency_per_cm": 311, "ions'_part_of_the_permittivity_33": {"linear": 17.9, "between fields of ±1 MV/cm": 18.0}}}}, "changes": {"from": "Hf0.5Zr0.5O2, stress-free", "the tetragonal phase's mean static permittivity": {"r²SCAN+rVV10": -33.1, "r²SCAN": -50.7, "PBEsol": -32.6, "LDA": -15.5, "HSE06": -36.9, "methods_agree_on_the_sign": "yes"}, "the monoclinic phase's mean static permittivity": {"r²SCAN+rVV10": 2.9, "r²SCAN": 2.2, "PBEsol": 2.1, "LDA": 1.7, "HSE06": 2.0, "methods_agree_on_the_sign": "yes"}}, "r²SCAN+rVV10_structure_of_the_tetragonal_phase": {"cell_A": [[10.55, 0.0, 0.0], [0.0, 9.921, 0.0], [0.0, 0.0, 10.026]], "fractional_positions": {"Ge": "0.9878 0.9892 0.9883; 0.2155 0.5180 0.2500; 0.5240 0.2838 0.2756; 0.5254 0.4988 0.5080; 0.4682 0.7480 0.7360; 0.7317 0.4886 0.2164; 0.7381 0.5031 0.7412; 0.7724 0.7384 0.9919", "Hf": "0.9866 0.9920 0.4876; 0.0061 0.2275 0.7552; 0.0103 0.4919 0.5008; 0.9862 0.7495 0.2243; 0.2453 0.2583 0.5132; 0.2366 0.7550 0.4870; 0.5026 0.2570 0.7540; 0.4928 0.5265 0.9939; 0.4797 0.7537 0.2718; 0.7313 0.9699 0.7600; 0.7572 0.2394 0.9759; 0.7628 0.2527 0.4996", "Zr": "0.9957 0.2362 0.2459; 0.0065 0.4827 0.9949; 0.9990 0.7485 0.7352; 0.2553 0.0237 0.2748; 0.2595 0.9962 0.7710; 0.2717 0.2722 0.0363; 0.2382 0.4925 0.7510; 0.2572 0.7667 0.0076; 0.5029 0.0071 0.0166; 0.5099 0.0104 0.5103; 0.7343 0.9905 0.2465; 0.7543 0.7304 0.4798", "O": "0.1607 0.1468 0.1493; 0.1019 0.1342 0.3918; 0.1662 0.1278 0.6499; 0.0855 0.0819 0.8796; 0.0950 0.3900 0.1496; 0.1781 0.3998 0.3861; 0.0973 0.3672 0.6316; 0.1586 0.3523 0.8877; 0.1509 0.6347 0.1209; 0.0752 0.6191 0.3538; 0.1581 0.6143 0.6064; 0.0671 0.5852 0.8344; 0.0771 0.8846 0.0948; 0.1375 0.8766 0.3507; 0.0948 0.8705 0.6007; 0.1595 0.8332 0.8471; 0.4203 0.1770 0.1699; 0.3520 0.1199 0.4229; 0.4214 0.0910 0.6720; 0.3414 0.1085 0.9232; 0.3317 0.4381 0.1398; 0.4340 0.3820 0.3969; 0.3448 0.3465 0.6580; 0.4182 0.3583 0.9057; 0.4231 0.6790 0.0993; 0.3166 0.6389 0.3362; 0.4154 0.6030 0.6057; 0.3222 0.6083 0.8858; 0.3345 0.9159 0.1256; 0.3872 0.8767 0.3966; 0.3368 0.8378 0.6455; 0.4134 0.8642 0.8772; 0.6644 0.1225 0.1103; 0.5985 0.1466 0.3710; 0.6668 0.1036 0.6134; 0.6016 0.1236 0.8722; 0.5856 0.3921 0.1390; 0.6813 0.3833 0.3565; 0.5895 0.3513 0.5976; 0.6622 0.3877 0.8559; 0.6716 0.6127 0.0824; 0.5787 0.6228 0.3830; 0.6692 0.5849 0.6003; 0.5566 0.6264 0.8304; 0.5709 0.8971 0.1690; 0.6439 0.8830 0.4016; 0.5855 0.8524 0.6540; 0.6647 0.8655 0.9228; 0.9107 0.1126 0.0922; 0.8494 0.1176 0.3560; 0.9178 0.1474 0.5954; 0.8412 0.1191 0.8399; 0.8401 0.3776 0.1294; 0.9221 0.3522 0.3955; 0.8408 0.3931 0.6442; 0.9126 0.3462 0.8923; 0.9149 0.6467 0.0606; 0.8199 0.6160 0.3109; 0.9125 0.6459 0.5766; 0.8146 0.6367 0.8307; 0.8210 0.8514 0.1298; 0.8904 0.8602 0.3687; 0.8443 0.8805 0.6229; 0.9039 0.8705 0.8827"}}, "notes_on_the_results": {"doubts": ["In every method the tetragonal cell has distorted with the cell's own period, and only 29 to 50% of the Hf and Zr that could have eight bonds keep them. That can halve its permittivity.", "In r²SCAN+rVV10 the tetragonal cell would deform if it were wholly free, so its permittivity is only that of a held cell. The other methods weren't tested for that.", "The tetragonal phase's atoms moved further after its cell was relaxed, which leaves a stress of 0.6 GPa in LDA.", "In every method the monoclinic cell lies 27 to 33% of the way from the pure phase to the polar phase, so its permittivity can be far from an undistorted one's."]}, "run_times": ["one phase's search with PET-MAD, and its r²SCAN+rVV10 relaxations in our DFT code, 6 runs (96 atoms): 252 to 988 s each on 8 vCPUs (AMD EPYC).", "r²SCAN+rVV10 relaxations and responses to fields and strains, for 2 phases, in our DFT code (96 atoms): 2,924 s on 16 vCPUs (AMD EPYC).", "the phases relaxed again in r²SCAN, in our DFT code, with steps from PET-MAD (96 atoms): 130 s on 8 vCPUs (AMD EPYC).", "r²SCAN relaxations and responses to fields and strains, for 2 phases, in our DFT code (96 atoms): 1,343 s on 16 vCPUs (AMD EPYC).", "the phases relaxed again in PBEsol, in our DFT code, with steps from PET-MAD (96 atoms): 153 s on 8 vCPUs (AMD EPYC).", "PBEsol relaxations and responses to fields and strains, for 2 phases, in our DFT code (96 atoms): 957 s on 16 vCPUs (AMD EPYC).", "the phases relaxed again in LDA, in our DFT code, with steps from PET-MAD (96 atoms): 185 s on 8 vCPUs (AMD EPYC).", "LDA relaxations and responses to fields and strains, for 2 phases, in our DFT code (96 atoms): 715 s on 16 vCPUs (AMD EPYC).", "HSE06 relaxations and responses to fields and strains, for 2 phases, in our DFT code (96 atoms): 215 s on one H200."]}